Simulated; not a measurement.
{"formula": "RbCuCl3", "space_group": "C2/c", "property": "effective masses", "method": {"name": "r²SCAN+rVV10 without spin–orbit coupling or phonons, as the bare bands' conductivity masses, averaged over each edge's carriers at 300 K", "program": "The DFT code and BoltzTraP2 26.3.1", "known_error": "We have no test on magnets or on bands as narrow as its electrons' and holes', whose masses depend strongly on the functional, and whose real carriers often hop as small polarons."}, "notes": ["A carrier's mass is the harmonic mean over directions.", "The distance to the next band is the least at one k-point, among the states within 0.1 eV of the edge.", "The masses are averaged over magnetic domains.", "The moments are held in their order, which a real crystal may have lost at 300 K. Another order, even of nearly the same energy, can halve or double a heavy mass.", "The remaining notes are on the crystal's structure and ground state.", "A real form can lie above another if it is made at high pressure or temperature. DFT can also misrank two forms, as r²SCAN puts rutile above anatase, and hcp Co above bcc.", "Without a U, the gap in r²SCAN+rVV10 of a compound with moments on an open d shell can be several times too narrow.", "r²SCAN+rVV10 can choose the wrong magnetic order, or give one to a crystal that really has none."], "caution": "Some of these results are doubtful; see the notes after them.", "structure": {"cell": {"a": 11.945, "b": 6.84, "c": 12.099, "beta": 90.53}, "sites": [["Rb", "8f", 0.1669, 0.4795, 0.3733], ["Cu", "4a", 0, 0, 0], ["Cu", "4e", 0, 0.9571, 0.25], ["Cl", "8f", 0.0745, 0.2025, 0.1377], ["Cl", "8f", 0.0847, 0.2764, 0.6434], ["Cl", "8f", 0.1645, 0.0181, 0.9052]], "relaxed_in": "r²SCAN+rVV10", "starting_structure": "a calculated one from the Materials Project"}, "values": {"electron_mass_mₑ": 15, "electron_masses_by_direction_mₑ": {"at 17° from a": 7.7, "along b": 21, "at 17° from the normal to the ab plane": 41}, "electron_density_of_states_mass_mₑ": 11, "effective_density_of_conduction_states_at_300_K_per_cm3": 9.4e+20, "distance_to_the_next_conduction_band_of_its_spin_eV": 0.0, "hole_mass_mₑ": 17, "hole_masses_by_direction_mₑ": {"at 13° from a": 12, "at 13° from the normal to the ab plane": 16, "along b": 28}, "hole_density_of_states_mass_mₑ": 10, "effective_density_of_valence_states_at_300_K_per_cm3": 8.4e+20, "distance_to_the_next_valence_band_of_its_spin_eV": 0.0}, "ground_state": {"method": "r²SCAN+rVV10", "program": "dft", "energy_above_hull_meV_per_atom": 15, "magnetic_order": "antiferromagnetic"}, "notes_on_the_results": {"notes": ["The gap of these bands, 0.93 eV, is well under HSE06's, 2.68, but HSE06 can overstate the gaps of such compounds, so either may be the nearer.", "The magnetic cell is twice as large as the crystal's primitive cell. That folds the bands, so the next band can be the same one, brought from another wavevector.", "The remaining notes are on the crystal's structure and ground state.", "The crystal lies 15 meV per atom above another structure of this formula, one from the Materials Project in space group I4/mcm."]}, "run_times": {"this_property": ["r²SCAN+rVV10 single point with band energies, 9 runs (40 atoms, 54 k-points, spin-polarised): from 56 s (bands at 2 k-points) to 4.6 min (bands at 152 k-points) on 16 vCPUs (AMD EPYC), summing to 29 min.", "BoltzTraP2, band interpolation and Boltzmann transport (40 atoms, 26 bands, 372 irreducible k-points): 6 s on 4 vCPUs (AMD EPYC).", "Together these used 7.6 vCPU-hours."]}}